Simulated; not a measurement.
{"fragment": "MoOI3", "formula": "MoOI3", "face": "Mo₅Si₃(110)", "about": "Part of a network of reactions for the thermal atomic layer deposition of Mo5Si3 on itself. The slab was cut from the crystal at rev-vdW-DF2's lattice (a = 9.661, c = 4.905 Å), and is 6.8 Å thick, with its lowest 39% of atoms held and Si outermost. In rev-vdW-DF2 it had the lowest surface energy of 18 endings of 3 low-index faces that aren't polar, each in its smallest cell, at chemical potentials midway between those of the film's equilibria with its two neighbouring solids. In rev-vdW-DF2's tests of this slab with Cl, CO and an adatom, a finer k-mesh than the energies' moved an energy of adsorption by up to 0.01 eV (0.7%), a wider cell (where the site was the same) by 0.010 eV (0.5%), and more held layers by 0.11 eV (5.8%), where the percentages are of those energies' mean size.", "method": "Plane-wave PAW DFT. rev-vdW-DF2 made the structures and vibrations, from starts that learned potentials proposed, and r²SCAN+rVV10, optB88-vdW and RPBE are single points on those structures. optB88-vdW is close kin to rev-vdW-DF2, so their agreement shows little, and RPBE has no dispersion, so it binds large fragments too weakly. A star marks what is adsorbed. Each fragment is alone in its cell on a clean face, where a film that grows is crowded and rough. Energies are electronic, with no zero-point energy unless they say so. The slab is Mo30Si24, with its lowest 21 atoms held, in a cell of 1.01 nm² by 22.5 Å, with a dipole correction. Its k-mesh is 2×2 shifted for structures and 3×3 for energies, which are extrapolated from a Gaussian smearing of 0.2 eV. Each energy had a search for lower electronic states. rev-vdW-DF2's also tested for a magnet, and the other methods have spin only where it found one. Free molecules and solids were relaxed in rev-vdW-DF2 too, in cells and meshes of their own, and each method has one cutoff for them and the slab. Atoms count as bonded within 1.22 times the sum of their covalent radii plus 0.1 Å, and hollows of different stacking aren't told apart. Wavenumbers are with the slab held still, so by the reduced mass the stretch of a bond to one of its atoms is too low, by up to about half where that atom is much the lighter.", "search": "The learned potential PET-MAD relaxed 112 starts, which were made by docking it at random sites. It then tried 96 changes to the lowest. Another learned potential relaxed 144 more starts. DFT relaxed 5 of the proposed structures.", "known_errors": ["Against 9 binding energies of H, O and small molecules on Ru, Rh and Ir, derived from measurements, the mean absolute error was 0.33 eV (29% of the mean size) in rev-vdW-DF2, 0.49 (43%) in r²SCAN+rVV10, 0.33 (29%) in optB88-vdW and 0.29 (25%) in RPBE. In rev-vdW-DF2, all of them were too strong. RPBE's error is mostly that of NH₃ and two alkanes, which it binds too weakly or not at all. In rev-vdW-DF2, 7 differences between them of over 0.2 eV (0.61 on average) were 25% off, and 100% had the right sign. So rev-vdW-DF2 missed our pass mark (0.2 eV and 25%, with differences under 50% off and 85% right in sign). Trends between faces are barely tested. No measured case had a halogen, a precursor or a large ligand, or was on Mo or a compound.", "In all 26 whole reactions that were checked against tabulated enthalpies (of metal halides, carbonyls and RuO₄), all four methods put the way from the gaseous precursor to the film too far uphill, by a mean 1.6 to 1.9 eV a molecule (47% to 57% of the mean size). Their spread doesn't show this error, and how it's shared among the steps is unknown.", "A random 75 early fragments were searched again, about three times as hard and from another seed. In rev-vdW-DF2 that found a state over 0.1 eV lower (3% of a mean formation energy) in 6 of them, by at most 0.8 eV. The larger ones among them had had about 50 to 65 starts on PET-MAD, where later ones have 112."], "first_starts_that_became_something_else_on_PET-MAD": {"MoOI2* + I*": 37, "MoOI* + 2 I*": 13, "MoI3* + O*": 3}, "adsorption_energy_eV": {"reaction": "MoOI3(g) → MoOI3*", "unpaired_electrons_in_the_gas": 1, "rev-vdW-DF2": -4.13, "r²SCAN+rVV10": -4.28, "optB88-vdW": -3.96, "RPBE": -2.1, "range": "2.18 eV, 60% of their mean size (0.32 eV without RPBE)", "signs": "agree"}, "formation_energy_eV": {"reaction": "Mo(solid) + 3 HI(g) + H2O(g) → MoOI3* + 2.5 H2(g)", "rev-vdW-DF2": -4.88, "r²SCAN+rVV10": -5.1, "optB88-vdW": -5.03, "RPBE": -3.06, "range": "2.04 eV, 45% of their mean size (0.22 eV without RPBE)", "signs": "agree"}, "desorption": {"about": "Whole, by detailed balance with an ideal gas, assuming that every collision sticks with no barrier, on 15 sites a nm². It may react sooner. The adsorbate's atoms vibrate harmonically on a rigid slab, with imaginary modes and those under 50 cm⁻¹ raised to that, which understates the entropy of what is loosely bound.", "°C": [200, 300, 400], "rev-vdW-DF2_zero_point_change_on_adsorbing_eV": 0.03, "free_energy_of_adsorption_at_10_Pa_eV": {"rev-vdW-DF2": [-2.51, -2.18, -1.86], "r²SCAN+rVV10": [-2.65, -2.32, -2.0], "optB88-vdW": [-2.34, -2.01, -1.69], "RPBE": [-0.47, -0.14, 0.18]}, "log10_rate_constant_per_s": {"rev-vdW-DF2": [-23.2, -15.7, -10.4], "r²SCAN+rVV10": [-24.7, -16.9, -11.5], "optB88-vdW": [-21.3, -14.2, -9.1], "RPBE": [-1.4, 2.3, 4.8], "range": [23.3, 19.2, 16.3], "range_without_RPBE": [3.4, 2.7, 2.4]}}, "in_rev-vdW-DF2": {"bonded": "Mo to 3 Mo and 3 Si; I to 2 Mo (×2); O to 1 Si", "bonds_to_the_slab_Å": {"Mo1–Si(s)": [2.45, 2.54, 2.58], "Mo1–Mo(s)": [3.08, 3.09, 3.23], "I2–Mo(s)": [2.82, 2.86], "I4–Mo(s)": [2.77, 2.79], "O5–Si(s)": [1.64]}, "own_bonds_Å": {"Mo1–I2": 2.96, "Mo1–I3": 2.8, "Mo1–I4": 2.83, "Mo1–O5": 2.06}, "bader_charge_e": -1.42, "bader_charges_e": {"Mo1": 0.78, "I2": -0.27, "I3": -0.36, "I4": -0.23, "O5": -1.34}, "work_function_eV": {"clean": 4.92, "with_it": 5.38}, "d_band_centre_of_the_bonded_atoms_when_clean_eV": -0.34, "largest_move_of_a_slab_atom_Å": 0.23, "wavenumbers_cm-1": "18 53 61 69 84 93 103 121 142 169 171 216 247 385 704", "poses_and_their_eV_above_it_on_the_structures_mesh": [["Mo to 3 Mo and 3 Si; I to 2 Mo (×2); O to 1 Si", 0.0], ["Mo to 3 Mo and 3 Si; I to 1 Mo; I to 1 Si; I to 2 Mo; O to 2 Mo and 1 Si", 0.09], ["Mo to 3 Mo and 3 Si; I to 1 Si; I to 2 Mo; O to 2 Mo and 1 Si", 0.13], ["Mo to 3 Mo and 3 Si; I to 1 Si; I to 2 Mo; O to 2 Mo", 0.13]], "structure_Å": "Mo1 0.00 0.00 1.00; I2 -2.87 0.47 1.58; I3 1.00 -0.13 3.61; I4 0.49 -2.74 1.50; O5 0.01 1.98 1.58; Mo(s) 0.53 0.64 -1.97; Si(s) -1.14 -1.11 -0.98; Mo(s) 1.61 -1.86 -0.88; Mo(s) -2.10 1.51 -0.93; Si(s) 2.21 0.60 0.11; Si(s) 0.45 2.36 0.05; Mo(s) -3.87 -0.48 -0.93; Mo(s) -0.28 -3.83 -0.96"}, "run_times": ["a search for a fragment's poses with the learned potential PET-MAD (59 atoms): 747 s on 16 vCPUs (Intel Xeon).", "relaxations with a learned potential, and not DFT (59 atoms): 19 s on one shared H100.", "rev-vdW-DF2 relaxation of a slab, 6 runs (54 to 59 atoms): 20 to 124 s each on 16 vCPUs (AMD EPYC, Intel Xeon).", "rev-vdW-DF2 single point on a slab, with a search for lower electronic states, 4 runs (54 to 59 atoms): 14 to 218 s each on 16 vCPUs (AMD EPYC, Intel Xeon).", "r²SCAN+rVV10 single point on a slab, with a search for lower electronic states, 2 runs (54 to 59 atoms): 105 to 216 s each on 16 vCPUs (Intel Xeon).", "optB88-vdW single point on a slab, with a search for lower electronic states, 2 runs (54 to 59 atoms): 19 to 38 s each on 16 vCPUs (AMD EPYC).", "RPBE single point on a slab, with a search for lower electronic states, 2 runs (54 to 59 atoms): 16 to 59 s each on 16 vCPUs (AMD EPYC, Intel Xeon).", "rev-vdW-DF2 force constants of an adsorbate by finite differences in the DFT code (59 atoms): 567 s on 16 vCPUs (Intel Xeon)."]}